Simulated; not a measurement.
{"formula": "Ca(OH)2", "space_group": "P-3m1", "property": "relaxed structure and ground state", "method": {"name": "r²SCAN0", "program": "dft", "in_general": "The crystal is relaxed with density functional theory in a plane-wave PAW code, using r²SCAN0, a hybrid of r²SCAN with a quarter of exact exchange, with spin. DFT starts from a learned potential's guess (PET-MAD or PET-OMat) where that lies near the starting structure, and from the starting structure too where the guess goes far. A few collinear magnetic orders are tried wherever a moment survives, and the relaxation keeps the starting symmetry unless such an order lowers it. All this is at 0 K, for perfectly ordered crystals, without zero-point energy, spin–orbit coupling, a Hubbard U or long-range dispersion forces. Here r²SCAN relaxes each crystal first and searches its magnetic orders. r²SCAN0 then relaxes it again on a coarser k-mesh, and its energy is corrected to the usual mesh by the change that r²SCAN shows between the two. In HSE06, where we tested it, that leaves an error of about 2 meV per atom in an insulator, and up to 20 in a metal. Where both functionals give a crystal no moments and a gap of over 0.15 eV, and r²SCAN shows that the coarser mesh displaces its structure, that is corrected in the same way."}, "structure": {"cell": {"a": 3.573, "c": 4.852}, "sites": [["Ca", "1a", 0, 0, 0], ["O", "2d", "1/3", "2/3", 0.235], ["H", "2d", "1/3", "2/3", 0.4317]], "relaxed_in": "r²SCAN0", "starting_structure": "a measured one from the Crystallography Open Database", "before_relaxation": {"space_group": "P-3m1", "cell": {"a": 3.589, "c": 4.911}, "sites": [["Ca", "1a", 0, 0, 0], ["O", "2d", "1/3", "2/3", 0.2341], ["H", "2d", "1/3", "2/3", 0.4285]]}}, "values": {"volume_Å3_per_atom": 10.73, "density_g_per_cm3": 2.29, "formation_energy_eV_per_atom": -2.042, "band_gap_eV": 7.16, "least_direct_gap_eV": 7.16, "magnetic_order": "none"}, "measured": ["Measured at an unlisted temperature: a = 3.589 Å and c = 4.911 Å (Acta Crystallographica B 49, 812, 1993; COD 1001769). The relaxed volume is 2.1% smaller. In the measured cell, the relaxed fractional coordinates put every atom within 0.02 Å of its measured place."], "notes_on_the_results": {"notes": ["Relaxed Ca(OH)₂: space group P-3m1, 5 atoms in the primitive cell, 10.73 Å³ per atom, 2.29 g/cm³", "Neighbours: Ca has 6 O at 2.36 Å [CaO₆ octahedron, angles 81 to 99°]. O has 1 H at 0.95 Å and 3 Ca at 2.36 Å. H has 1 O at 0.95 Å, and faces 3 O at 2.62 Å (O–H···O 128°). The shortest Ca–Ca distance is 3.57 Å.", "The strongest bonds, judged by their lengths, form layers, and the shortest contact between those is H–H at 2.17 Å. Between atoms other than H it is O–O at 3.30 Å.", "Formation energy: −2.042 eV per atom, from fcc Ca (space group Fm-3m), O₂ molecules and H₂ molecules.", "Magnetism: no moments.", "r²SCAN had relaxed the crystal to 10.76 Å³ per atom.", "Band gap (r²SCAN0): 7.16 eV, direct, at Γ. On this structure r²SCAN's gap is 4.93 eV, and direct."]}, "run_times": {"this_calculation": ["r²SCAN single point, 3 runs (5 atoms): from 1 s (72 k-points) to 3 s (864 k-points) on 4 vCPUs (Intel Xeon), summing to 7 s.", "r²SCAN relaxation, 2 runs (5 atoms): 4 s (864 k-points, 2 steps) and 7 s (240 k-points, 10 steps) on 4 vCPUs (Intel Xeon).", "r²SCAN0 relaxation (5 atoms, 72 k-points, 7 steps): 18 s on 16 vCPUs (Intel Xeon).", "r²SCAN single point with band energies, 2 runs (5 atoms, 240 k-points): 1 s (bands at 3 k-points) and 2 s (bands at 131 k-points) on 4 vCPUs (Intel Xeon).", "r²SCAN0 single point (5 atoms, 108 k-points): 5 s on 16 vCPUs (Intel Xeon).", "Together these used 7.5 vCPU-minutes."]}}